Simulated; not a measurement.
{"formula": "SrCoN", "space_group": "Pnma", "property": "orbital make-up of the electronic states", "method": {"name": "r²SCAN, with Löwdin's projections of the states", "program": "our DFT code", "known_error": "In our tests on 61 crystals, our DFT code and VASP agreed within 0.05 eV on a centre and 1 point on a share nine times in ten, but another choice of orbitals often changes a share by 10 to 60% of itself, and typically moves a centre by 0.1 eV, or by 0.3 for an early metal's d and 0.7 for a metal's p."}, "notes": ["Our DFT code projects the states on free atoms' orbitals, made orthogonal by Löwdin's method, and our own script averages over energy, so counts and shares are approximate.", "A shell's centre is the mean energy of the middle 80% of its filled states, over all its element's atoms, and its marks are the means around their 10% and 90% points. Its count includes its share of the bonds, so a formally empty shell has one too.", "What a shell has below the lowest energy that is counted, as in the 2s bands of N, O and F, is left out, so its count can be short.", "Energies are from the Fermi level, and states are counted down to −12 eV. A shell may have gaps between its marks, so its centre is a mean and needn't be a level. Weight in a distant band can pull a mark far out, and the centre too.", "Densities of states are of both spins, and are converged to about 5%, except beside narrow peaks and in dips. Those at the Fermi level are averaged over about 0.1 eV, so beside a steep edge they take in its tail.", "The rest of the states lies in shells that aren't named, such as most elements' outer s, or in no orbital, as between the atoms. Most metals' empty p shells aren't projected on, so their neighbours' counts and shares take in part of that weight.", "The empty d shell of Sr is projected on for the shares, and not for the counts.", "The d shell of Sr is wide enough to take in part of the neighbours' states, so its weight at the Fermi level can be too high.", "The remaining notes are on the crystal's structure and ground state.", "r²SCAN can give a metal moments that are too large, or that the real one lacks, and can choose the wrong order."], "caution": "The crystal's structure or ground state is in some doubt; see the notes after the results.", "structure": {"cell": {"a": 9.004, "b": 4.584, "c": 5.309}, "sites": [["Sr", "4c", 0.1586, 0.25, 0.4839], ["Co", "4a", 0, 0, 0], ["N", "4c", 0.419, 0.25, 0.7313]], "relaxed_in": "r²SCAN", "starting_structure": "a calculated one from the Alexandria database"}, "values": {"filled_shells": {"Co 3d": {"electrons_per_atom": 7.6, "centre_eV": -2.59, "lower_mark_eV": -5.1, "upper_mark_eV": -0.9}, "N 2p": {"electrons_per_atom": 4.5, "centre_eV": -3.76, "lower_mark_eV": -5.5, "upper_mark_eV": -1.5}}, "states_at_the_fermi_level_per_eV_per_atom": 0.24, "mean_states_per_eV_per_atom_in_ranges_from_the_fermi_level": {"−1.5 to 0 eV": 0.56, "−0.3 to 0 eV": 0.2, "0 to 0.3 eV": 0.23, "0 to 1.5 eV": 0.52}, "shares_at_the_fermi_level_percent": {"Co 3d": 67, "Sr 4d": 12, "N 2p": 12, "the rest": 9}, "states_at_the_fermi_level_per_eV_per_atom_of_its_element": {"Sr 4d": 0.083, "Co 3d": 0.48, "N 2p": 0.082}}, "ground_state": {"method": "r²SCAN", "program": "our DFT code", "energy_above_hull_meV_per_atom": 31, "magnetic_order": "ferromagnetic"}, "notes_on_the_results": {"notes": ["Within 1.5 eV of the Fermi level the density of states, per eV and atom and averaged over about 0.1 eV, is highest (1.07) at +1.15 eV. Within 1.5 eV of the Fermi level it is lowest (0.098) at −0.25 eV.", "The remaining notes are on the crystal's structure and ground state.", "The crystal lies 31 meV per atom above another structure of this formula, one from our own calculations in space group P4/mmm.", "Without a U, r²SCAN may turn an insulating nitride with moments into a metal: in our tests HSE06 opened a gap of over 0.3 eV in 12 of 40 such metals."]}, "run_times": {"this_property": ["Our DFT code, r²SCAN single point with density of states, 2 runs (12 atoms, 224 k-points, 1,456-point k-mesh for the density of states, spin-polarised): 74 to 76 s each on 16 vCPUs (AMD EPYC).", "Of these, the runs added for the analysis of the shells (methods run: r²SCAN) used 20 vCPU-minutes.", "Of these, the runs added for the analysis of the Fermi level (methods run: r²SCAN) used 20 vCPU-minutes.", "A calculation may also rest on runs that weren't added for it."]}}